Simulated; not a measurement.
{"formula": "Bi4CdSe7", "space_group": "P-3m1", "property": "effective masses", "method": {"name": "r²SCAN+rVV10 without spin–orbit coupling or phonons, as the bare bands' conductivity masses, averaged over each edge's carriers at 300 K", "program": "The DFT code and BoltzTraP2 26.3.1", "known_error": "In our tests on two lead chalcogenides, of whose gaps spin–orbit coupling takes much, masses without it were about four times the measured ones or more."}, "notes": ["A carrier's mass is the harmonic mean over directions.", "The distance to the next band is the least at one k-point, among the states within 0.1 eV of the edge.", "The remaining notes are on the crystal's structure and ground state.", "The ground state's two gaps alone don't show whether spin–orbit coupling has inverted the bands.", "Without spin–orbit coupling, the gap in r²SCAN+rVV10 of a compound of Pb, Bi or Po can be far wider than the real one, as it is in PbTe and Bi₂Te₃.", "With spin–orbit coupling a gap in r²SCAN+rVV10 is usually too narrow, unless the bands are inverted, so it needn't be nearer the real one than the gap without."], "caution": "Some of these results are doubtful; see the notes after them.", "structure": {"cell": {"a": 4.131, "c": 22.703}, "sites": [["Bi", "2d", "1/3", "2/3", 0.1541], ["Bi", "2d", "1/3", "2/3", 0.4146], ["Cd", "1a", 0, 0, 0], ["Se", "1b", 0, 0, 0.5], ["Se", "2c", 0, 0, 0.2221], ["Se", "2d", "1/3", "2/3", 0.6541], ["Se", "2d", "1/3", "2/3", 0.9324]], "relaxed_in": "r²SCAN+rVV10", "starting_structure": "a calculated one, made by putting other elements into a structure from the Materials Project or the Crystallography Open Database and relaxing it with the learned potential PET-OMat"}, "values": {"electron_mass_mₑ": 0.18, "electron_masses_by_direction_mₑ": {"in the ab plane": 0.13, "along c": 0.73}, "electron_density_of_states_mass_mₑ": 0.21, "effective_density_of_conduction_states_at_300_K_per_cm3": 2.4e+18, "conduction_bottom_at": "Γ", "distance_to_the_next_conduction_band_eV": 0.04, "hole_mass_mₑ": 0.53, "hole_masses_by_direction_mₑ": {"in the ab plane": 0.52, "along c": 0.56}, "hole_density_of_states_mass_mₑ": 0.48, "effective_density_of_valence_states_at_300_K_per_cm3": 8.3e+18, "valence_top_at": "Γ", "distance_to_the_next_valence_band_eV": 0.11}, "ground_state": {"method": "r²SCAN+rVV10", "program": "dft", "energy_above_hull_meV_per_atom": 3, "magnetic_order": "none"}, "notes_on_the_results": {"notes": ["Spin–orbit coupling, which is left out, takes much of HSE06's gap, so the real masses may be far from these, and even several times lighter.", "Spin–orbit coupling may invert these bands, which would make these masses false."]}, "run_times": {"this_property": ["r²SCAN+rVV10 single point with band energies, 6 runs (12 atoms, 144 k-points): from 6 s (bands at 28 k-points) to 37 s (bands at 320 k-points) on 16 vCPUs, summing to 1.9 min.", "BoltzTraP2, band interpolation and Boltzmann transport (12 atoms, 4 bands, 230 irreducible k-points): 14 s on 4 vCPUs (AMD EPYC).", "Together these used 31 vCPU-minutes."]}}